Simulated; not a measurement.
{"formula": "Zr2NiRuSb2", "space_group": "I-42d", "property": "Pockels effect", "method": {"name": "r²SCAN perturbation theory for χ⁽²⁾, the Raman tensors, the Born charges and the vibrations at Γ, in a clamped cell at 0 K and at low optical frequency", "program": "Our DFT code, with our own scripts for combining those by Veithen, Gonze and Ghosez's formula", "known_error": "In our tests on three crystals whose gaps in r²SCAN are under 1.5 eV, CdSe's r was 0.9 times the measured one, GaAs's 1.4 times, and CuCl's had the wrong sign."}, "notes": ["r is in Voigt's notation, with x, y and z along a, b and c. Symmetry gives the entries that aren't listed, and all change sign in the inverted crystal.", "Each largest value is over all polarisations of the light and directions of the field. The field's sense, which isn't given, is the one that makes r positive, and its parts' signs follow that.", "A field E changes the refractive index n by −n³rE/2.", "A direction in square brackets is a lattice vector's.", "The values leave out spin–orbit coupling."], "caution": "The crystal's structure or ground state is in some doubt; see the notes after the results.", "values": {"largest_r_pm_per_V": 0.65, "largest_n3r_pm_per_V": 47.4, "largest_n3r_over_the_permittivity_along_the_field_pm_per_V": 1.84, "of_the_largest_r": {"light_polarised": "along [110]", "field": "along c", "electrons_part_pm_per_V": -0.54, "ions_part_pm_per_V": 1.19, "clamped_permittivity_along_the_field": 25.8, "vibrations_that_give_most": [{"frequency_cm-1": 215, "part_pm_per_V": 0.76, "kinetic_energy": "44% on Ni, 40% on Zr and 10% on Ru"}, {"frequency_cm-1": 224, "part_pm_per_V": 0.33, "kinetic_energy": "44% on Zr, 29% on Sb and 27% on Ru"}]}, "r_pm_per_V": {"r63": 0.65, "r41": 0.46}, "electrons_parts_pm_per_V": {"r63": -0.54, "r41": -0.54}, "ions_parts_pm_per_V": {"r63": 1.19, "r41": 1.0}, "refractive_indices_for_light_polarised": {"across c": 4.178, "along c": 4.184}}, "structure": {"cell": {"a": 6.215, "c": 12.415}, "sites": [["Zr", "8d", 0.2473, 0.25, 0.125], ["Ni", "4a", 0, 0, 0], ["Ru", "4b", 0, 0, 0.5], ["Sb", "8d", 0.7535, 0.25, 0.125]], "relaxed_in": "r²SCAN", "starting_structure": "a calculated one from the Open Quantum Materials Database"}, "ground_state": {"method": "r²SCAN", "program": "our DFT code", "energy_above_hull_meV_per_atom": 0, "magnetic_order": "none"}, "repeats": [{"of": "the Pockels tensor", "report": ["Pockels effect: not repeated. The semilocal gap is under 1.8 eV, which is too narrow for the k-points that we allow in ABINIT."]}], "notes_on_the_results": {"notes": ["The electrons' response keeps r²SCAN's own gap, which is about 0.7 eV on its k-mesh, though a mesh can miss the band edges. The cell is clamped, as above its acoustic resonances, so the part that a piezoelectric strain adds is left out.", "The product n³r is largest for about the same light and field as r.", "The ratio of n³r to the clamped permittivity along the field is largest for about the same light and field as r.", "The remaining notes are on the crystal's structure and ground state.", "Without spin–orbit coupling, a narrow gap in r²SCAN of a compound of Sb, Te, Hg or Tl can be too wide as well as too narrow."]}, "run_times": {"this_property": ["Our DFT code, r²SCAN DFPT Raman tensors and χ⁽²⁾ with their ground state (12 atoms, 4×4×4 k-mesh, 6×6×6 k-mesh for the density and further k-points of its own for the field's response): 2.6 min on 16 vCPUs (Intel Xeon).", "Our DFT code, r²SCAN DFPT Γ-point phonons, permittivity and Born charges with their ground state (12 atoms, 5×5×5 k-mesh, further k-points of its own for the field's response): 71 s on 16 vCPUs (Intel Xeon).", "Together these used 60 vCPU-minutes."]}}